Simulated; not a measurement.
{"formula": "Ag3NSeO3", "space_group": "R3c", "property": "surface energy and band edges", "of": {"face": "(0 0 0 1)", "terminations": ["Se, with 3 O at 0.64 Å beneath it as cut", "N, with 3 Ag at 0.79 Å beneath it as cut"]}, "method": {"name": "r²SCAN on a slab", "program": "dft"}, "notes": ["The cut isn't flat, but goes round some atoms.", "The cut breaks 3.2 N–Se (1.73 Å) bonds per nm², besides 9.7 Ag–O (2.78 to 2.79 Å) and 4.8 Ag–Ag (3.13 Å) contacts, for the two new faces together.", "The slab's two sides differ, so its energy and stress are their means, and any pair of numbers is in the order of the terminations.", "The slab is bare and stoichiometric. A learned potential (PET-OMat) chose its cut.", "The remaining notes are on the crystal's structure and ground state.", "r²SCAN puts Cu's and Ag's filled d levels too high, so such a compound's gap is typically 0.8 to 1.5 eV too narrow, and can close."], "caution": "Some of these results are doubtful; see the notes after them.", "values": {"mean_surface_energy_J_per_m2": null, "ionisation_energy_eV": null, "electron_affinity_eV": null}, "structure": {"cell": {"a": 8.462, "c": 11.555}, "sites": [["Ag", "18b", 0.0609, 0.2614, 0], ["N", "6a", 0, 0, 0.068], ["Se", "6a", 0, 0, 0.2174], ["O", "18b", 0.0733, 0.2086, 0.2726]], "relaxed_in": "r²SCAN", "starting_structure": "a measured one from the Crystallography Open Database", "slab": {"atoms": 80, "thickness_A": 19.3, "surface_cell": {"a": 8.46, "b": 8.46, "gamma": 120.0}}}, "ground_state": {"method": "r²SCAN", "program": "dft", "energy_above_hull_meV_per_atom": 327, "magnetic_order": "none"}, "notes_on_the_results": {"notes": ["As cut, the slab has an electric field inside, from a polar cut or from charge that passes between its sides, and it wasn't relaxed. Another termination of this face needn't have one. Such a field tilts a slab's levels, and makes its energy depend on its thickness. So its figures are unreliable, and none is given as a value."], "on_the_method": {"known_error": "None applies, since it gives no value."}}, "run_times": {"this_property": ["The learned potential PET-OMat, first guess at the structure, which DFT may not use (16 atoms): 18 s on 4 vCPUs (AMD EPYC).", "The learned potential PET-OMat, screening and relaxations of candidate slabs, 3 runs (at most 128 atoms): from 2.3 min (1 face) to 10 min (12 faces) on 16 vCPUs, summing to 16 min.", "r²SCAN single point, 21 runs: from 19 s (48 atoms, 6 k-points, cell with vacuum) to 17 min (160 atoms, 28 k-points, cell with vacuum) on 16 vCPUs, summing to 78 min.", "r²SCAN single point, 3 runs (16 atoms): from 39 s (144 k-points) to 43 s (150 k-points) on 4 vCPUs (AMD EPYC), summing to 2.0 min.", "r²SCAN relaxation in a fixed cell, 8 runs (cell with vacuum): from 97 s (48 atoms, 12 k-points, 9 steps) to 20 min (160 atoms, 15 k-points, 10 steps) on 16 vCPUs, summing to 53 min.", "r²SCAN single point, 2 runs (cell with vacuum): 75 s (96 atoms, 6 k-points) and 14 min (160 atoms, 28 k-points) on 16 vCPUs (AMD EPYC).", "r²SCAN single point with band energies (160 atoms, 28 k-points, bands at 17 k-points, cell with vacuum): 19 min on 16 vCPUs (AMD EPYC).", "HSE06 single point (16 atoms, 80 k-points): 49 s on 16 vCPUs (AMD EPYC).", "r²SCAN single point with band energies, 2 runs (16 atoms, bands at 1 k-point): 17 s (80 k-points) and 18 s (108 k-points) on 4 vCPUs (AMD EPYC).", "r²SCAN single point with band energies, 2 runs (bands at 17 k-points, cell with vacuum): 3.2 min (80 atoms, 20 k-points) and 8.3 min (96 atoms, 42 k-points) on 16 vCPUs (AMD EPYC).", "HSE06 single point (96 atoms, 6 k-points, cell with vacuum): 13 min on 32 vCPUs (Intel Xeon).", "HSE06 single point (64 atoms, 9 k-points, cell with vacuum): 9.2 min on 16 vCPUs (AMD EPYC).", "HSE06 single point (48 atoms, 6 k-points, cell with vacuum): 20 min on 16 vCPUs (AMD EPYC).", "Together these used 66 vCPU-hours.", "These runs were for 5 cuts of its faces together."]}}